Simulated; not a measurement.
{"formula": "ZnGaCr4S8", "space_group": "F-43m", "property": "orbital make-up of the electronic states", "method": {"name": "r²SCAN, with Löwdin's projections of the states", "program": "our DFT code", "known_error": "In our tests on 61 crystals, our DFT code and VASP agreed within 0.05 eV on a centre and 1 point on a share nine times in ten, but another choice of orbitals often changes a share by 10 to 60% of itself, and typically moves a centre by 0.1 eV, or by 0.3 for an early metal's d and 0.7 for a metal's p."}, "notes": ["Our DFT code projects the states on free atoms' orbitals, made orthogonal by Löwdin's method, and our own script averages over energy, so counts and shares are approximate.", "A shell's centre is the mean energy of the middle 80% of its filled states, over all its element's atoms, and its marks are the means around their 10% and 90% points. Its count includes its share of the bonds, so a formally empty shell has one too.", "In our tests against measurement (in arXiv:1505.05245 and arXiv:2007.11150), r²SCAN put the d states of Zn and Cd 1.6 to 3.2 eV too high.", "Energies are from the Fermi level, and states are counted down to −17 eV. A shell may have gaps between its marks, so its centre is a mean and needn't be a level. Weight in a distant band can pull a mark far out, and the centre too.", "Densities of states are of both spins, and are converged to about 5%, except beside narrow peaks and in dips. Those at the Fermi level are averaged over about 0.1 eV, so beside a steep edge they take in its tail.", "The rest of the states lies in shells that aren't named, such as most elements' outer s, or in no orbital, as between the atoms. Most metals' empty p shells aren't projected on, so their neighbours' counts and shares take in part of that weight.", "The remaining notes are on the crystal's structure and ground state.", "Without a U, r²SCAN can turn an insulating sulfide or selenide with moments into a metal, as r²SCAN did GaV₄S₈ in our tests, though most such metals had no gap in HSE06 either.", "r²SCAN can give a metal moments that are too large, or that the real one lacks, and can choose the wrong order."], "values": {"filled_shells": {"Zn 3d": {"electrons_per_atom": 10.0, "centre_eV": -8.24, "lower_mark_eV": -8.4, "upper_mark_eV": -7.4}, "Ga 4s": {"electrons_per_atom": 1.0, "centre_eV": -9.23, "lower_mark_eV": -15.3, "upper_mark_eV": -3.5}, "Ga 4p": {"electrons_per_atom": 1.6, "centre_eV": null, "lower_mark_eV": null, "upper_mark_eV": -3.3}, "Cr 3d": {"electrons_per_atom": 4.7, "centre_eV": -3.54, "lower_mark_eV": -6.7, "upper_mark_eV": -2.1}, "S 3p": {"electrons_per_atom": 4.7, "centre_eV": -4.69, "lower_mark_eV": -7.1, "upper_mark_eV": -2.7}}, "states_at_the_fermi_level_per_eV_per_atom": 0.35, "mean_states_per_eV_per_atom_in_ranges_from_the_fermi_level": {"−1.5 to 0 eV": 0.048, "−0.3 to 0 eV": 0.2, "0 to 0.3 eV": 0.47, "0 to 1.5 eV": 0.66}, "shares_at_the_fermi_level_percent": {"Cr 3d": 57, "S 3p": 20, "Ga 4p": 4, "Ga 4s": 3, "the rest": 15}, "states_at_the_fermi_level_per_eV_per_atom_of_its_element": {"Zn 3d": 0.005, "Ga 4s": 0.17, "Ga 4p": 0.2, "Cr 3d": 0.71, "S 3p": 0.12}}, "structure": {"cell": {"a": 10.022}, "sites": [["Zn", "4a", 0, 0, 0], ["Ga", "4c", 0.25, 0.25, 0.25], ["Cr", "16e", 0.6268, 0.6268, 0.6268], ["S", "16e", 0.3837, 0.3837, 0.3837], ["S", "16e", 0.866, 0.866, 0.866]], "relaxed_in": "r²SCAN", "starting_structure": "a guess, made by putting other elements into another crystal's structure, and relaxing or resizing it with learned potentials"}, "ground_state": {"method": "r²SCAN", "program": "our DFT code", "energy_above_hull_meV_per_atom": 17, "magnetic_order": "ferromagnetic"}, "notes_on_the_results": {"notes": ["Part of Ga 4p lies far down, among the s bands, which pull its lower mark down to −14.7 eV, and can pull its centre too, which comes out at −8.13 eV, so neither is given as a value.", "Within 1.5 eV of the Fermi level the density of states, per eV and atom and averaged over about 0.1 eV, is highest (1.00) at +1.00 eV. Unaveraged, it is under 0.002, as in a gap or a very light band, from about −1.68 to −1.23 eV.", "The remaining notes are on the crystal's structure and ground state.", "The ground state's Fermi level lies about 1.3 eV above a gap of about 0.4 eV, with 1 electron between them for every 14 atoms."]}, "run_times": {"this_property": ["Our DFT code, r²SCAN single point with density of states (14 atoms, 6×6×6 k-mesh, 12×12×12 k-mesh for the density of states, spin-polarised): 51 s on 16 vCPUs (AMD EPYC)."]}}